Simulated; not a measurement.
{"property": "capture of carriers at a defect's level", "host": "Hf₀.₅Zr₀.₅O₂ in hafnia's polar orthorhombic form, with Hf and Zr in alternate (001) planes", "formula": "HfZrO4", "space_group": "Pc", "defect": "Al on a site of Zr next to Ti on a site of Hf", "symbol": "Al_Zr–Ti_Hf", "level": "(+1/0)", "series": ["Capture at the levels of Al_Zr–Ti_Hf in Hf₀.₅Zr₀.₅O₂ in hafnia's polar orthorhombic form, with Hf and Zr in alternate (001) planes", "Capture at the (+1/0) level of Al_Zr in Hf₀.₅Zr₀.₅O₂ in hafnia's polar orthorhombic form, with Hf and Zr in alternate (001) planes, alone and with a neighbouring defect", "Capture at the (+1/0) level of Ti_Hf in Hf₀.₅Zr₀.₅O₂ in hafnia's polar orthorhombic form, with Hf and Zr in alternate (001) planes, alone and with a neighbouring defect"], "method": "Every value is calculated by DFT, and not measured, in our plane-wave PAW DFT code. Each is under its method's name: the screened hybrid HSE06; DD-r²SCAN, which is r²SCAN with a share of 1/ε∞ = 0.205 of unscreened exact exchange; the middle-range hybrid HISS; or plain r²SCAN, whose gap is too narrow. The cell has 144 sites, on r²SCAN's lattice, with one mean-value k-point and smooth cutoffs centred on 510 eV (HSE06 and HISS) and 540 eV (DD-r²SCAN and r²SCAN). Each charge's start came from a search of many sites, shapes and spins in r²SCAN and HSE06, on an earlier build. HSE06 relaxed those starts. To find two states that a downhill path joins, one charge's structure is then given the other charge and relaxed. Each method relaxed both states at those spins, and followed each along the line through the minima, with closed shells kept unpolarised. Lower electronic states were searched for at both minima's structures, and not at the other points. The points take a looser SCF tolerance than the default, which moved a test's energy by under 0.2 meV. Where the carrier leaves its orbital on the defect, the difference of the two curves is extended as a straight line. Levels have Kumagai and Oba's correction (Phys. Rev. B 89, 195205), and count from that method's own band edges. The ions beyond the cell are added, as a second vibration that a point charge displaces, to the relaxation energies, Huang–Rhys factors, light, barriers and cross-sections. Cross-sections follow Alkauskas, Yan and Van de Walle (Phys. Rev. B 90, 075202), on each method's anharmonic curves. All take HSE06's electron–phonon coupling with the bands within 26 meV of the edge, uncorrected for the cell's charge, and a point charge's Sommerfeld factor at HSE06's harmonic mean mass. That analysis is by our own code. There is no spin–orbit coupling, dispersion term, vibrational entropy or narrowing of the gap by vibrations.", "lab_check": {"result": "This kind missed most of the marks that were set before it was compared with measurements. Only its levels passed. The figures are HSE06's, mostly for Si, Ge and GaN, and no gate oxide or silicon nitride was checked.", "levels": "Passed in HSE06 and DD-r²SCAN, and missed in the other two. 55 of 57 were found, and missed by 0.13 eV on average (10% of the gap), and by up to 0.67. DD-r²SCAN's missed by 0.13, HISS's by 0.18 and r²SCAN's by 0.28. Differences within a host missed by 0.14 eV, which is 90% of their mean size, though those over 0.2 eV had the right sign in 93% of pairs. The only three in oxides (Ga₂O₃ and ZnO) were all about 0.4 eV too shallow (34 to 71% of their depth). HSE06's gaps of GaN and AlN are 8% too narrow, and the other hybrids' 5 to 16% too wide. Oxides' gaps may be further off.", "relaxation_energies": "Missed. 20 were too large by 0.17 eV on average (53% of the measured mean), as an offset and not a factor, and the other hybrids' were larger still. In GaN about 0.07 eV of that comes from how the measured ones are defined. Changes within a host were good to 28%, and those over 0.1 eV had the right sign in 96% of pairs. Ten phonon energies were 37% too low, largely as they leave out the ions beyond the cell.", "light": "Missed. All 16 energies were too low, by 0.45 eV on average (17%; DD-r²SCAN's missed by 12% and HISS's by 11%) and by up to 1.3 in ZnO, though changes over 0.2 eV within a host all had the right sign. Ten widths in GaN were within 11% on average, but their order was unreliable.", "cross_sections": "Missed badly. 30 of 44 got a value. The 16 that release under three times their relaxation energy were off by a median factor of 10, and by up to 10⁵. The other 14 were off by a median factor of about 6,000, and by up to 10¹⁰ or more, nearly all too low, as were all 7 at attractive centres.", "barriers": "Missed. The cross-sections' own had a value for only 11, which missed by 0.02 eV on average, or as much as their size. Of the 16 classical barriers on the curves, 8 were under 0.1 eV, and the rest were 0.12 to 2.3 eV. So a high barrier or a small cross-section here doesn't show that the real capture is slow."}, "known_error": "A random sample, of 69 levels of 25 defects, was repeated in HSE06 in a cell about twice as large, at one k-point. In gaps over 2 eV the levels moved by 0.3% of the gap on average, the relaxation energies by 1.5% of their mean and the barriers by 5% of theirs. In narrower gaps those were 1.3%, 7% and 27%, the last mostly in a few cases. Cross-sections typically moved under twofold, but at worst by over 10⁵ (in Ge). By the later, fuller set of those repeats, about one in nine distances between the minima, and one in seven Huang–Rhys factors, moved by 10% or more. Searching 26 crossings in all coordinates changed their barriers by about 20% of their mean, and lowered 5 by over 0.1 eV. In a small cell, VASP's HSE06 repeated 172 sums of the two relaxation energies to 0.3% of their mean in the wider gaps, and to 0.5% in the narrower. In one more it ended in another electronic state, and was 55% higher. A barrier that rests on an extended curve is rough. Searching 61 defects again, with three times the random moves, found a lower state at 7 of their 183 stable charges (4%).", "definitions": "Q is the mass-weighted distance along the straight line from the higher charge's minimum (x = 0) to the lower's (x = 1). A charge's relaxation energy is its energy at the other's structure above its own minimum. Its phonon energy is from the cell's curvature along Q about that minimum, and its Huang–Rhys factor counts the phonons in its relaxation. A barrier on the curves is the least classical energy at which the two states meet, with the carrier at its band's edge. Tunnelling or a crossing off the line can make a real activation energy far lower, and a repulsive centre's field adds to it. Marcus's is (released − λ)²/4λ, for the mean relaxation energy λ, where the two are within twofold. A capture is inverted if it releases more than the final charge's relaxation energy. Light's energies are vertical ones, between the level and that band's edge. They're given where they lie in the gap and both charges keep the carrier on the defect, and don't show that it glows. A width is at half height, for a Gaussian. It takes one vibration along the line for all those in the cell, and so is narrower than they would give wherever soft and stiff ones both take part. A cross-section is for direct capture by many phonons alone, into one final structure, and is the coefficient over √(3kT/m), with the density-of-states mass. It leaves out capture through excited or hydrogen-like states, other vibrations, Auger capture and light, so a real one can be far larger. The carrier is taken to be in its band, though many oxides trap holes by themselves. A host's atom between the sites, with an empty site beside it, has sometimes just swung aside by about 1 Å, with its bonds whole. A small v is a vacancy.", "notes_with_values_in_HSE06_unless_they_name_another_method": ["In this host HSE06 traps a hole with no defect, about 0.35 eV from its band's edge. So a defect binds one only by as much as its level is deeper than that.", "Some of these results are doubtful; see the notes after them."], "band_gap_eV": {"HSE06": 5.62, "DD-r²SCAN": 6.33, "HISS": 6.49, "r²SCAN": 4.47}, "level_above_valence_band_eV": {"HSE06": 0.59, "DD-r²SCAN": 1.0, "HISS": 1.12, "r²SCAN": -0.02}, "distance_between_the_minima_u½Å": {"HSE06": 3.17, "DD-r²SCAN": 3.24, "HISS": 3.3, "r²SCAN": 2.24}, "longest_move_of_an_atom_Å": {"HSE06": 0.25, "DD-r²SCAN": 0.25, "HISS": 0.26, "r²SCAN": 0.18}, "part_of_each_relaxation_energy_from_ions_beyond_the_cell_eV": 0.29, "states": [{"charge": 1, "net_spin_μB": 2, "structure_in_HSE06": "One Al lies 0.35 Å from a 7-fold site of Zr, with 6 O at 1.91 to 1.99 Å. One Ti lies on a 7-fold site of Hf, with 7 O at 1.84 to 2.35 Å. Those two atoms are 4.30 Å apart.", "relaxation_is_a_rough_one_from_an_extended_curve_in": "HSE06, DD-r²SCAN and r²SCAN", "relaxation_energy_eV": {"HSE06": 1.07, "DD-r²SCAN": 1.23, "HISS": 1.41, "r²SCAN": 0.6}, "phonon_energy_meV": {"HSE06": 29, "DD-r²SCAN": 29, "HISS": 31, "r²SCAN": 25}, "Huang_Rhys_factor": {"HSE06": 31.0, "DD-r²SCAN": 36.0, "HISS": 40.0, "r²SCAN": 16.0}}, {"charge": 0, "net_spin_μB": 1, "structure_in_HSE06": "One Al lies 0.36 Å from a 7-fold site of Zr, with 6 O at 1.91 to 1.98 Å. One Ti lies on a 7-fold site of Hf, with 7 O at 1.88 to 2.61 Å. Those two atoms are 4.29 Å apart.", "relaxation_energy_eV": {"HSE06": 1.31, "DD-r²SCAN": 1.38, "HISS": 1.49, "r²SCAN": 0.89}, "phonon_energy_meV": {"HSE06": 31, "DD-r²SCAN": 31, "HISS": 32, "r²SCAN": 32}, "Huang_Rhys_factor": {"HSE06": 37.0, "DD-r²SCAN": 39.0, "HISS": 41.0, "r²SCAN": 22.0}}], "electron_capture": {"reaction": "Al_Zr–Ti_Hf(+1) + e⁻ → Al_Zr–Ti_Hf(0)", "centre": "attractive", "energy_released_eV": {"HSE06": 5.03, "DD-r²SCAN": 5.33, "HISS": 5.37, "r²SCAN": 4.49}, "barrier_rests_on_an_extended_curve_in": "HSE06, DD-r²SCAN, HISS and r²SCAN", "barrier_on_the_curves_eV": {"HSE06": "over 2.5", "DD-r²SCAN": "over 2.5", "HISS": "over 2.5", "r²SCAN": "over 2.5"}, "Marcus's_barrier_eV": {"HSE06": "over 2.5", "DD-r²SCAN": "over 2.5", "HISS": "over 2.5", "r²SCAN": "over 2.5"}, "emitted_light_eV": {"HSE06": 3.72, "DD-r²SCAN": 3.95, "HISS": 3.88, "r²SCAN": 3.6}, "its_width_at_0_K_eV": {"HSE06": 0.54, "DD-r²SCAN": 0.55, "HISS": 0.56, "r²SCAN": 0.5}, "doubts_on_the_cross_section": "In HSE06 the capture releases over three times its relaxation energy, where one vibration gives far too little, and other routes usually take over. An attractive centre often captures much faster through its hydrogen-like states.", "direct_multiphonon_cross_section_at_300_K_cm²": {"HSE06": "under 1e-24", "DD-r²SCAN": "under 1e-24", "HISS": "under 1e-24", "r²SCAN": "under 1e-24"}, "in_HSE06": {"coupling_eV_per_u½Å": 0.0075, "coupling_taken_at": "Al_Zr–Ti_Hf(+1)", "Sommerfeld_factor_at_300_K": 9.2}}, "hole_capture": {"reaction": "Al_Zr–Ti_Hf(0) + h⁺ → Al_Zr–Ti_Hf(+1)", "centre": "neutral", "energy_released_eV": {"HSE06": 0.59, "DD-r²SCAN": 1.0, "HISS": 1.12, "r²SCAN": -0.02}, "barrier_rests_on_an_extended_curve_in": "HSE06, DD-r²SCAN, HISS and r²SCAN", "barrier_on_the_curves_eV": {"HSE06": 0.07, "DD-r²SCAN": 0.01, "HISS": 0.02}, "Marcus's_barrier_eV": {"HSE06": 0.07, "DD-r²SCAN": 0.02, "HISS": 0.02, "r²SCAN": 0.2}, "absorbed_light_that_frees_the_carrier_eV": {"HSE06": 1.9, "DD-r²SCAN": 2.38, "HISS": 2.62, "r²SCAN": 0.87}, "doubts_on_the_cross_section": "A value over 1.7e-14 cm² passes what s-wave scattering allows at 300 K, so it only shows that the capture is very fast.", "direct_multiphonon_cross_section_at_300_K_cm²": {"HSE06": 4.5e-15, "DD-r²SCAN": 3.2e-14, "HISS": 2.2e-14, "r²SCAN": 2.9e-17}, "its_range_among_the_hybrids_in_decades": 0.9, "in_HSE06": {"coupling_eV_per_u½Å": 0.04, "coupling_taken_at": "Al_Zr–Ti_Hf(+1)", "Sommerfeld_factor_at_300_K": 1.0, "coefficient_at_300_K_cm³_per_s": 3.3e-08, "cross_section_cm²": {"150 K": 3.2e-15, "450 K": 5.4e-15}, "its_activation_energy_near_300_K_eV": 0.01}}, "agreement_between_methods": {"the_level_lies": {"in the gap's lower half": "HSE06, DD-r²SCAN and HISS", "outside the gap": "r²SCAN"}, "the_lower_barrier_on_the_curves_is": {"the hole's": "HSE06, DD-r²SCAN, HISS and r²SCAN"}, "the_electron's_capture_is": {"inverted": "HSE06, DD-r²SCAN, HISS and r²SCAN"}, "the_hole's_capture_is": {"not inverted": "HSE06, DD-r²SCAN, HISS and r²SCAN"}, "range_of_λ_among_the_hybrids_as_percent_of_its_mean": 20}, "atoms_in_HSE06": {"orbital_that_takes_the_carrier": "By Löwdin's projections at x = 0.5 and one k-point, which can make like atoms differ, it has 63% on O11 (mostly p), 8% on O12 (mostly p) and 8% on O14 (mostly p), and 3% on the half of the atoms that is furthest from the defect.", "bonds_and_near_distances_that_change_most_Å_from_+1_to_0": ["O13–Ti1 2.350 → 2.606", "O10–Ti1 2.031 → 2.236", "O11–Ti1 2.076 → 1.880", "Zr1–O11 2.404 → 2.274", "O11–Hf1 2.305 → 2.206", "O5–Ti1 1.950 → 2.033"], "columns": "atom | place at x = 0, in Å from the defect's middle | move to x = 1, in Å | moments at x = 0 and 1, in μB | Bader charges likewise", "nearest_atoms": ["Al1 | -1.67 -0.07 1.35 | -0.01 0.00 0.00 | 0.01 0.01 | 2.59 2.59", "Ti1 | 1.67 0.07 -1.35 | -0.04 -0.24 -0.02 | -0.01 0.00 | 2.44 2.44", "O1 | 0.44 1.03 -0.37 | 0.00 -0.05 -0.08 | 0.01 0.01 | -1.24 -1.27", "O2 | -1.99 -1.13 2.91 | 0.00 0.01 0.00 | 0.01 0.01 | -1.47 -1.47", "O3 | -2.72 1.19 2.39 | 0.00 0.01 0.01 | 0.00 0.00 | -1.46 -1.46", "O4 | -0.18 0.85 2.21 | 0.00 -0.01 -0.03 | 0.00 0.00 | -1.47 -1.48", "O5 | 2.56 1.25 -2.63 | -0.06 -0.09 -0.01 | 0.00 0.00 | -1.33 -1.35", "O6 | -2.29 1.12 -0.08 | -0.02 0.01 0.01 | 0.00 0.00 | -1.47 -1.48", "O7 | -0.67 -1.50 0.44 | -0.01 0.01 -0.01 | 0.79 0.79 | -0.91 -0.92", "O8 | -3.10 -1.14 0.46 | -0.01 0.02 0.01 | 0.08 0.08 | -1.40 -1.40", "O9 | 1.98 -1.10 0.27 | 0.03 -0.02 0.03 | 0.07 0.04 | -1.29 -1.30", "O10 | 2.90 1.18 -0.17 | 0.01 0.00 0.03 | 0.00 0.00 | -1.33 -1.35", "O11 | 0.66 -1.58 -2.08 | 0.01 -0.04 -0.01 | 0.79 0.01 | -0.83 -1.30", "O12 | 3.21 -1.13 -2.15 | 0.07 -0.01 0.01 | 0.05 0.00 | -1.33 -1.35", "O13 | -0.04 0.87 -2.75 | -0.13 0.14 -0.09 | 0.04 0.00 | -1.34 -1.34", "O14 | -1.91 -1.16 -2.20 | -0.09 0.01 -0.01 | 0.06 0.00 | -1.34 -1.37", "Hf1 | -1.16 -2.84 -1.42 | 0.06 0.07 -0.03 | 0.01 0.00 | 2.77 2.78", "Zr1 | 1.25 -2.82 -4.04 | -0.01 0.05 0.08 | 0.00 0.00 | 2.73 2.74"]}, "curves_in_HSE06": {"columns": "x | Q in u½Å | the cell's energy in eV above its own minimum, of Al_Zr–Ti_Hf(+1) | of Al_Zr–Ti_Hf(0). Brackets mark a point that the curve leaves out, as one charge's electrons are changing their state there or before it, and a dash one that wasn't obtained.", "points": ["-1.51 | -4.77 | 2.613 | –", "-1.13 | -3.57 | 1.414 | –", "-0.76 | -2.40 | 0.615 | (2.448)", "-0.39 | -1.23 | 0.155 | 1.914", "0.00 | 0.00 | 0.000 | 1.019", "0.25 | 0.79 | 0.059 | 0.584", "0.50 | 1.58 | 0.224 | 0.265", "0.75 | 2.37 | 0.465 | 0.068", "1.00 | 3.17 | (0.657) | 0.000", "1.36 | 4.31 | (0.785) | 0.152", "1.71 | 5.42 | (1.226) | 0.618", "2.05 | 6.50 | (2.003) | 1.421", "2.39 | 7.58 | (3.177) | 2.624"]}, "host_crystal": {"primitive_cell_Å": ["0.0000 5.0511 0.0000", "-0.0077 0.0000 5.0781", "5.2654 0.0000 -0.0080"], "supercell_matrix": [[-2, 1, -1], [1, -2, -1], [-1, -2, 1]], "nearest_image_Å": 12.5, "means_over_directions_in_r²SCAN": {"optical_permittivity": 4.88, "static_permittivity": 23.6, "mean_longitudinal_optical_phonon_meV": 83}, "masses_of_one_band_and_valley_in_HSE06": {"electron": {"density_of_states": 1.8, "harmonic_mean": 1.8}, "hole": {"density_of_states": 2.5, "harmonic_mean": 1.7}}}, "notes_on_the_results": {"notes_with_values_in_HSE06_unless_they_name_another_method": ["The search for starts, in HSE06 or r²SCAN, met a state well under its own lowest Al_Zr–Ti_Hf(+1), at this charge or another, in which the host had rearranged further or another defect had formed. That state wasn't taken as a start.", "The search for starts, in HSE06 or r²SCAN, met a state well under its own lowest Al_Zr–Ti_Hf(0), at this charge or another, in which the host had rearranged further or another defect had formed. That state wasn't taken as a start.", "In HISS the curves leave out one or more points at or between the minima, from where the energy or slope breaks from their trend, so barriers beyond that are less sure.", "In r²SCAN the level lies outside the gap, so one of the two charges would give up its carrier to a band.", "With no defect, this host traps two holes in HSE06 as an O–O bond, and this level is little deeper than that, if at all. "]}, "run_times": ["HSE06 relaxation and search for lower electronic states in our DFT code, 3 runs (144 atoms): 38 to 44 s each on one H100.", "HSE06 in our DFT code: both charges' relaxations, the points of both curves, and the searches for lower electronic states (144 atoms): 339 s on one H100.", "HSE06 relaxation of the perfect supercell, and band edges in the primitive cell, in our DFT code (144 atoms): 24 s on one H200.", "HSE06 electron–phonon couplings with the band edges in our DFT code (144 atoms): 115 s on one H100.", "DD-r²SCAN in our DFT code: both charges' relaxations, the points of both curves, and the searches for lower electronic states (144 atoms): 392 s on one H100.", "DD-r²SCAN relaxation of the perfect supercell, and band edges in the primitive cell, in our DFT code (144 atoms): 24 s on one H200.", "HISS in our DFT code: both charges' relaxations, the points of both curves, and the searches for lower electronic states (144 atoms): 408 s on one H100.", "HISS relaxation of the perfect supercell, and band edges in the primitive cell, in our DFT code (144 atoms): 34 s on one H200.", "r²SCAN in our DFT code: both charges' relaxations, the points of both curves, and the searches for lower electronic states (144 atoms): 1,558 s on 32 vCPUs (AMD EPYC 9755).", "r²SCAN relaxation of the perfect supercell, and band edges in the primitive cell, in our DFT code (144 atoms): 17 s on 32 vCPUs (AMD EPYC)."]}